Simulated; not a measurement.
{"formula": "TlB3O5", "space_group": "P2_12_12_1", "property": "relaxed structure and formation energy", "method": {"name": "r²SCAN", "program": "our DFT code", "known_error": "On oxides and halides in our tests, it missed measured formation enthalpies by 0.07 eV per atom and volumes by 1% on average. Its competing phases and elements may have used any of our builds. Put on one zero, their energies agreed within 0.13 meV per atom in nine of ten, but about one magnetic run in fifty ended in another state."}, "notes": ["A learned potential took the relaxation's first steps, and DFT finished it. No distortion of lower symmetry was looked for, except any that an order of spins or orbitals brings, so the crystal may be unstable against one.", "The values with spin–orbit coupling rest on a further run, with no atom moved. All the others leave it out. In our tests on six compounds, our DFT code and VASP differed by 0.01 eV per atom on average in the coupling's effect on the formation energy.", "The hull is built from a list of measured and predicted phases of these elements, in the same method. Most of those were relaxed by a learned potential and then loosely by DFT, which in a few left the potential's cell as it was.", "Without spin–orbit coupling, which lowers free atoms of Tl, Pb, Bi and Po, the cohesive energy is too high.", "A label such as B1 counts that element's sites, in the structure's order.", "The formation energy is relative to hcp Tl, α-rhombohedral B and O₂ molecules.", "The gap in r²SCAN is typically 20 to 30% too narrow, by our tests.", "With spin–orbit coupling a gap in r²SCAN is usually too narrow, so it needn't be nearer the real one than the gap without."], "values": {"formation_energy_eV_per_atom": -2.339, "energy_above_hull_meV_per_atom": 0, "cohesive_energy_eV_per_atom": 6.21, "band_gap_eV": 4.58, "gap_is_direct": false, "least_direct_gap_eV": 4.84, "density_g_per_cm3": 4.76, "volume_Å3_per_atom": 12.29, "magnetic_order": "none", "formation_energy_with_spin_orbit_eV_per_atom": -2.318, "band_gap_with_spin_orbit_eV": 4.26, "least_direct_gap_with_spin_orbit_eV": 4.44, "dimensions_of_bonding": 3, "is_polar": false, "nearest_neighbours_Å": {"B–O": 1.35, "Tl–O": 2.67}, "neighbours": {"Tl": "7 O at 2.67 to 3.28 Å [2 more O at 3.51 Å]", "B1 and B3": "3 O at 1.35 to 1.40 Å", "B2": "4 O (1 at 1.46, 2 at 1.47 and 1 at 1.49 Å)", "O1": "2 B at 1.35 and 1.47 Å (124° apart)", "O2 and O3": "2 B at 1.36 to 1.49 Å (119 to 124° apart) and 1 Tl at 2.67 to 2.85 Å", "O4": "2 B at 1.36 and 1.46 Å (122° apart) and 1 Tl at 3.19 Å", "O5": "2 B at 1.37 and 1.47 Å (120° apart) and 2 Tl at 2.85 and 2.89 Å"}, "shortest_distances_of_other_pairs_Å": {"Tl–B": 3.18, "Tl–Tl": 3.76}, "lowest_mixture_of_other_formulas": [{"formula": "TlB5O8", "space_group": "Pbca", "share_of_atoms": 0.518, "formation_energy_eV_per_atom": -2.423}, {"formula": "Tl2B4O7", "space_group": "P-1", "share_of_atoms": 0.481, "formation_energy_eV_per_atom": -2.235, "structure_is_from": "the Materials Project"}], "energy_above_that_mixture_meV_per_atom": -6}, "measured": ["Measured at an unlisted temperature: a = 5.210 Å, b = 8.248 Å and c = 10.206 Å (Touboul et al., Journal of Solid State Chemistry, 1997; COD 1004124). The relaxed volume is 0.9% larger. In the measured cell, the relaxed fractional coordinates put every atom within 0.06 Å of its measured place.", "Measured: volume 12.18 Å³/atom (diffraction)."], "structure": {"cell": {"a": 5.221, "b": 8.268, "c": 10.252}, "sites": [["Tl", "4a", 0.0317, 0.23, 0.3693], ["B", "4a", 0.0398, 0.9328, 0.6916], ["B", "4a", 0.1014, 0.1485, 0.8541], ["B", "4a", 0.195, 0.6163, 0.4581], ["O", "4a", 0.0513, 0.5519, 0.5545], ["O", "4a", 0.0642, 0.7712, 0.7104], ["O", "4a", 0.1472, 0.493, 0.891], ["O", "4a", 0.1834, 0.7733, 0.4195], ["O", "4a", 0.2026, 0.0361, 0.7554]], "relaxed_in": "r²SCAN", "before_relaxation": {"source": "a measured one from the Crystallography Open Database", "space_group": "P2_12_12_1", "cell": {"a": 5.21, "b": 8.248, "c": 10.206}, "sites": [["Tl", "4a", 0.0278, 0.224, 0.3713], ["B", "4a", 0.039, 0.933, 0.691], ["B", "4a", 0.103, 0.152, 0.853], ["B", "4a", 0.196, 0.617, 0.459], ["O", "4a", 0.0536, 0.5512, 0.5576], ["O", "4a", 0.0652, 0.7709, 0.7137], ["O", "4a", 0.1441, 0.4939, 0.8923], ["O", "4a", 0.1831, 0.7726, 0.42], ["O", "4a", 0.206, 0.0367, 0.7544]]}}, "notes_on_the_results": {"notes": ["Through its 7 O, Tl shares edges with 3 B, and corners with 4 Tl and 8 B. Through its 3 O, B1 shares an edge with 1 Tl, and corners with 3 Tl and 3 B (B–O–B 119 to 124°). Through its 4 O, B2 shares an edge with 1 Tl, and corners with 3 Tl and 4 B (B–O–B 120 to 124°). Through its 3 O, B3 shares an edge with 1 Tl, and corners with 2 Tl and 3 B (B–O–B 119 to 124°).", "Another structure of this formula, one from the Materials Project in space group C2/c, lies 2 meV per atom above the crystal, which counts as a tie, and its volume is about 11% smaller.", "The relaxed crystal is itself among the listed phases, one from the Materials Project, and the Materials Project or the COD lists a sample in its space group.", "No moments survive from a start with parallel spins.", "The band gap is indirect, from Γ to a point near k = (0.4, 0, 0). The least direct gap lies at a point near k = (0, 0.33, 0). Here k is in the reciprocal axes of the conventional cell."]}, "run_times": {"relaxation_and_ground_state": ["The learned potential PET-MAD, first guess at the structure, which DFT may not use (36 atoms): 17 s on 4 vCPUs (Intel Xeon).", "Our DFT code, r²SCAN single point, 2 runs (36 atoms): 13 s (16 k-points) and 1.9 min (24 k-points, spin-polarised) on 4 vCPUs.", "Our DFT code, r²SCAN relaxation (36 atoms, 24 k-points, 9 steps): 1.9 min on 4 vCPUs (Intel Xeon).", "Our DFT code, r²SCAN relaxation (36 atoms, 90 k-points, 2 steps): 3 s on one H100 GPU.", "Our DFT code, r²SCAN single point with band energies, 2 runs (36 atoms, 24 k-points): 8 s (bands at 18 k-points) and 23 s (bands at 57 k-points) on 16 vCPUs (AMD EPYC).", "Our DFT code, r²SCAN+SOC single point with band energies, 2 runs (36 atoms, 16 k-points): 36 s (with a search for the band edges over many further k-points) and 39 s (bands at 16 k-points) on 16 vCPUs (AMD EPYC).", "Together these used 45 vCPU-minutes and 3 s of an H100."]}}